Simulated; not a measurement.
{"formula": "FePd4Zn", "space_group": "P4/mmm", "property": "magnetic ground state among collinear orders", "method": {"name": "r²SCAN", "program": "dft", "known_error": "On metals of V to Ni other than oxides and halides in our tests, it told rightly whether a magnet has a net moment or is an antiferromagnet in 82 of 96, made strong magnets' net moments 14% too large on average, and gave moments to 13 of 22 that have no magnetic order. Its competing phases and elements may have used any of our builds. Put on one zero, their energies agreed within 0.13 meV per atom in nine of ten, but about one magnetic run in fifty ended in another state."}, "notes": ["The moments are spins alone, and a site's is that within a sphere whose radius is about 0.4 of its atom's shortest bond.", "A label such as Pd2 counts that element's sites, in the structure's order.", "r²SCAN puts the magnetic metals Cr, Fe and Co too low in energy beside many of their compounds, so one that has been made can seem unstable, most of all where that element is among its competing phases.", "Plain r²SCAN's moments in the antiferromagnetic metals that we tested were about right where the measured ones are large, but 1 to 2 μB too high where those are about 2 μB or less. Plain r²SCAN also gives moments, small or large, to many metals that have no magnetic order."], "caution": "Some of these results are doubtful; see the notes after them.", "values": {"magnetic_order": "antiferromagnetic", "kind_of_order_is_decided_in_this_method": false, "net_moment_μB_per_formula_unit": 0.0, "site_moments_μB": {"Fe": [3.43, -3.43], "Pd2": [0.3, -0.3]}, "list_of_orders": [{"order": "parallel spins", "energy_meV_per_magnetic_atom": 0}, {"order": "the ground state's order (spins opposed in none of the Fe–Fe pairs at 2.89 Å and all at 10.29 Å)", "energy_meV_per_magnetic_atom": 12.3}, {"order": "spins opposed in 1/4 of the Fe–Fe pairs at 2.89 Å and half at 10.29 Å", "energy_meV_per_magnetic_atom": 63}, {"order": "spins opposed in 1/4 of the Fe–Fe pairs at 2.89 Å and none at 10.29 Å", "energy_meV_per_magnetic_atom": 64}, {"order": "spins opposed in all of the Fe–Fe pairs at 2.89 Å and none at 10.29 Å", "energy_meV_per_magnetic_atom": 107}]}, "structure": {"cell": {"a": 2.896, "c": 10.226}, "sites": [["Fe", "1a", 0, 0, 0], ["Pd", "2g", 0, 0, 0.3452], ["Pd", "2h", 0.5, 0.5, 0.1548], ["Zn", "1d", 0.5, 0.5, 0.5]], "relaxed_in": "r²SCAN", "starting_structure": "a calculated one from the Alexandria database"}, "ground_state": {"method": "r²SCAN", "program": "dft", "energy_above_hull_meV_per_atom": 11}, "notes_on_the_results": {"notes": ["By their coarse meshes of k-points, the list's energies can be several meV off.", "The magnetic order is undecided, since the lowest states are too close to rank with confidence. One of them has a net moment of 4.0 μB per formula unit, and the values are for another. Spins are parallel out to 9.16 Å, and opposed in all of the Fe–Fe pairs at 10.23 Å and in none at 10.44 Å. The spins form alternating (001) layers, 10.2 Å apart.", "This is the lowest state found from 14 collinear starts. The list's distances and energies, per Fe, are from rougher runs with fewer k-points, on the structure relaxed from parallel spins. With the two compared states relaxed and with the full k-points, this state lies 0.8 meV per Fe below parallel spins. The list leaves out further states, from +90 up."]}}